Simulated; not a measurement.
{"formula": "Ho2Te3", "space_group": "Fddd", "property": "refractive index and optical absorption", "method": {"name": "r²SCAN+rVV10 by independent particles, moved to HSE06's gap, without excitons, local fields, phonons or spin–orbit coupling", "program": "our DFT code", "known_error": "We have no test with 4f electrons held in the core, and in our tests on 54 other crystals with direct gaps over 1.2 eV, it missed the refractive index measured below the gap by 3% on average."}, "notes": ["If p, d or f levels of Te form a band edge, spin–orbit coupling mixes them, which can brighten a weak or forbidden transition, though not one that parity forbids, and can shrink the spread between polarisations. The 4f electrons of Ho are held in the core, so every transition from or to them is missing, and the real crystal can absorb light below these onsets.", "The onsets share the error of HSE06's gap. In our tests on six semiconductors with 4f electrons in the core, HSE06's gap was narrower than the measured one, mostly an edge of absorption, by 0.35 eV on average and by up to 0.6.", "The remaining notes are on the crystal's structure and ground state.", "Ho is calculated as trivalent, with its 4f electrons held in the core, so their moment and levels are left out. Its PAW file is pslibrary's, regenerated with an added f projector that was set by agreement with VASP.", "Without spin–orbit coupling, a narrow gap in r²SCAN+rVV10 of a compound of Sb, Te, Hg or Tl can be too wide as well as too narrow.", "With spin–orbit coupling a gap in r²SCAN+rVV10 is usually too narrow, so it needn't be nearer the real one than the gap without.", "The ground state's values with spin–orbit coupling are our DFT code's without it, plus the changes that VASP finds in r²SCAN, since our DFT code can't add it with our PAW files that hold 4f electrons in the core."], "caution": "Some of these results are doubtful; see the notes after them.", "values": {"refractive_index_at_long_wavelengths": 2.92, "electronic_permittivity": 8.55, "refractive_index_at_589_nm": 3.72, "refractive_index_at_589_nm_by_polarisation": {"along a": 3.78, "along b": 3.68, "along c": 3.71}, "birefringence_at_long_wavelengths": 0.01, "birefringence_at_589_nm": 0.092, "abbe_number": null, "onset_of_direct_absorption_at_1_per_μm_eV": 2.02, "onset_above_band_gap_eV": 0.94, "onset_of_direct_absorption_at_10_per_μm_eV": 2.28, "direct_absorption_at_589_nm_per_μm": 1.5, "efficiency_of_an_ideal_solar_cell_0.5_μm_thick_by_direct_absorption_percent": 11.1}, "structure": {"origin_choice": 2, "cell": {"a": 8.617, "b": 12.164, "c": 25.81}, "sites": [["Ho", "16g", 0.125, 0.125, 0.0421], ["Ho", "16g", 0.125, 0.125, 0.3754], ["Te", "16e", 0.3778, 0.125, 0.125], ["Te", "32h", 0.1245, 0.3758, 0.2082]], "relaxed_in": "r²SCAN+rVV10", "starting_structure": "a calculated one from the Materials Project"}, "ground_state": {"method": "r²SCAN+rVV10", "program": "our DFT code", "energy_above_hull_meV_per_atom": 0, "magnetic_order_without_4f_moments": "none"}, "notes_on_the_results": {"notes": ["Every transition is moved up by 0.29 eV, which makes the least direct gap 1.07 eV, as in HSE06. That is also its band gap.", "The transition across r²SCAN+rVV10's least direct gap, at Γ, is forbidden or nearly so: its Kane energy 2|p|²/m is under 0.01 eV. The first transition at that point whose mean Kane energy is 1 eV or more lies 1.20 eV higher.", "Direct absorption that is under 1 per μm, but can still matter in a thick piece, begins at the least direct gap of 1.07 eV.", "Some polarisation reaches 1 per μm at 1.85 eV, and at 2.16 eV all of them do, a spread of 0.32 eV. By axis, it is first reached at 1.85 eV along a, 2.16 eV along b and 2.16 eV along c.", "Up to 8 eV, the mean ε₂, smoothed by 0.1 eV, has peaks of 13 at 2.7 eV and 9.4 at 5.8 eV.", "Light of 589 nm lies above the direct gap, so the index there is the real part of a complex one, which we haven't tested and which can change fast with the wavelength. The mean index rises by 0.7872 from 656 to 486 nm, for an Abbe number of 3.5, which doesn't count, since the crystal absorbs at or near those wavelengths.", "Sunlight (AM1.5G) offers 44.8 mA/cm² above the band gap of 1.07 eV, of which a film 500 nm thick on a mirror, with no reflection at its front, absorbs 16.0. With only the radiative loss of a perfect absorber with that gap, a film's efficiency would be 11.1%.", "Spin–orbit coupling, which is left out, narrows the least direct gap by an estimated 0.32 eV, and may move the onsets by as much. The absorption at 589 nm could then be much stronger. A solar cell's efficiency could be far from this one.", "The remaining notes are on the crystal's structure and ground state.", "Learned potentials relaxed some other structures of this formula and put them higher, and DFT didn't calculate them, so one may still be lower.", "The ground state's band edges weren't searched for again with spin–orbit coupling, so its gap with that may be too wide."]}, "run_times": {"this_property": ["Our DFT code, HSE06 single point with band energies (20 atoms, 25 k-points, bands at 4 k-points): 6.7 min on 32 vCPUs (AMD EPYC).", "Our DFT code, r²SCAN+rVV10 single point with independent-particle optics (20 atoms, 48 k-points, 24-point k-mesh for the optics, 296 bands, k·p interpolation between the k-points): 1.7 min on 16 vCPUs (AMD EPYC).", "Our DFT code, r²SCAN+rVV10 single point with independent-particle optics (20 atoms, 48 k-points, 1 k-point for the optics, 73 empty bands): 48 s on 16 vCPUs (AMD EPYC).", "Together these used 4.2 vCPU-hours."]}}